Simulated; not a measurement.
{"formula": "Y3PtAl3Ge2", "space_group": "P-62m", "property": "optical response and colour of a metal", "method": {"name": "r²SCAN", "program": "dft", "known_error": "In our tests on 21 metals, its reflectance near 633 nm missed the measured one by 4 percentage points in the median, but by 19 to 28 in copper, TiN and AuAl₂, and in an earlier test by 38 in VN."}, "notes": ["The spectrum is that of independent particles, without local fields or spin–orbit coupling. The free electrons' damping isn't calculated, but taken as 0.1 eV. The transitions between bands are smeared by 0.1 eV, and their lifetimes, which would smooth peaks and dips, are left out.", "A reflectance is a flat surface's at normal incidence, and the colour is that of its mirror reflection in daylight. They and ε are means over polarisations. The film is free-standing and has that mean ε, and the sunlight is AM1.5G. The sphere is far smaller than the wavelength, and a value for a range is a mean over photon energy.", "The lowest plasmon is taken as the first energy at which ε₁ rises through zero with an ε₂ under 2, or under 5 if that zero is sharp. The strongest peak of energy loss can lie far higher. Over 8 eV ε₁ often grazes zero, so the plasmon can be many eV wide, and another zero could have counted. Its energy hasn't been tested against measurement."], "structure": {"cell": {"a": 6.973, "c": 4.227}, "sites": [["Y", "3f", 0.4147, 0, 0], ["Pt", "1a", 0, 0, 0], ["Al", "3g", 0.7693, 0, 0.5], ["Ge", "2d", "1/3", "2/3", 0.5]], "relaxed_in": "r²SCAN", "starting_structure": "a calculated one from the Open Quantum Materials Database"}, "values": {"unscreened_plasma_energy_of_free_electrons_eV": 3.14, "least_unscreened_plasma_energy_over_polarisations_eV": 2.76, "polarisation_of_plasmon_and_onset": "across c", "lowest_plasmon_eV": 15.27, "interband_onset_eV": null, "reflectance_percent": {"450 nm": 52, "550 nm": 50, "633 nm": 51, "650 nm": 51}, "permittivity_at_633_nm": {"ε1": 8.8, "ε2": 22}, "interband_ε2": {"0.5 eV": 33, "0.75 eV": 8.8, "1 eV": 11, "1.25 eV": 16, "1.5 eV": 20, "2 eV": 21, "3 eV": 18, "5 eV": 9.2}, "colour_CIELAB": {"L*": 76, "a*": 0, "b*": -3, "C*": 3}, "sunlight_absorbed_by_an_opaque_piece_percent": 50, "daylight_through_a_10_nm_film_percent": 21, "width_of_hyperbolic_range_eV": 0.04, "absorption_of_a_small_sphere_in_water_um2_per_um3": {"400 to 700 nm": 10, "700 to 1350 nm": 4.0}, "mean_interband_ε2_from_800_to_2500_nm": 15}, "ground_state": {"method": "r²SCAN", "program": "dft", "energy_above_hull_meV_per_atom": 0, "magnetic_order": "none"}, "notes_on_the_results": {"notes": ["The free electrons' plasma energy is 3.14 eV (3.3 across c and 2.8 along c). The plasmon is given for light polarised across c, where the crystal conducts best. That polarisation's ε₁ first rises through zero at 0.85 eV, but with an ε₂ of 11 that is too damped to count as a plasmon. The lowest zero that is sharp, or has little loss, is the plasmon at 15.27 eV.", "Up to 8 eV, the mean ε₂ of the transitions between bands has a local peak of 23 at 2.6 eV. For light polarised across c, the ε₂ of the transitions between bands is already over 1 at 0.3 eV, the lowest energy that is looked at, so no onset is given. A clear window, in which it stays under 1 just above the plasmon, is looked for only where the plasmon lies under 5 eV.", "At 633 nm, depending on the polarisation, it reflects 49% across c and 54% along c, a contrast of 4 points by the unrounded values.", "Between 0.5 and 5 eV, a small sphere of it in water absorbs with its most prominent peak at 0.83 eV, where its cross-section for each volume is 5.8 μm² per μm³ and ε is −1.4 + 11i for the polarisation that absorbs most. By 5 eV that cross-section has risen further, to 57. The sphere's plasmon needs ε₁ near −3.5 and a small ε₂.", "From 2.77 eV to 3.76 eV, ε₁ is negative for one polarisation and positive for another, and that is the widest of several such stretches. But to count as hyperbolic it has to be larger in size than ε₂ in both, and no such range is 0.05 eV wide. Within that stretch it comes nearest at 3.08 eV, where ε is −4.4 + 17i across c and 6.8 + 14i along c."]}, "run_times": {"this_property": ["r²SCAN single point with independent-particle optics (9 atoms, 490 k-points, 72 empty bands): 16 min on 4 vCPUs (AMD EPYC)."]}}